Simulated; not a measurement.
{"formula": "Ti2AuAl", "space_group": "P4/mmm", "property": "magnetic ordering temperature, exchange couplings and magnons", "method": {"name": "r²SCAN linear response, with a classical Monte Carlo", "program": "The DFT code and UppASD 6.0.2"}, "notes": ["The spins are turned slightly, with all the electrons free to relax, and the energy is mapped on E = −Σ J e·e over pairs of unit vectors, so a positive J favours parallel spins.", "The Curie–Weiss temperature is much rougher than an ordering temperature, and can have the wrong sign where couplings compete.", "A coupling's neighbours are the number of such pairs that an atom of its first site has, on average.", "The values leave out spin–orbit coupling.", "The remaining notes are on the crystal's structure and ground state.", "r²SCAN can give a metal moments that are too large, or that the real one lacks, and can choose the wrong order."], "caution": "Some of these results are doubtful; see the notes after them.", "structure": {"cell": {"a": 2.88, "c": 7.985}, "sites": [["Ti", "2g", 0, 0, 0.2518], ["Au", "1c", 0.5, 0.5, 0], ["Al", "1d", 0.5, 0.5, 0.5]], "relaxed_in": "r²SCAN", "starting_structure": "a calculated one from the Alexandria database"}, "values": {"neel_temperature_K": 138, "mean_field_temperature_K": 267, "curie_weiss_temperature_K": 243, "model_keeps_the_order": true, "magnon_bandwidth_meV": 402, "mean_spins_with_what_they_induce_μB": {"Ti": 0.92}, "chief_couplings": [{"pair": "Ti–Ti", "distance_Å": 2.88, "neighbours": 4, "spins": "parallel", "J_meV": 19.0}, {"pair": "Ti–Ti", "distance_Å": 3.96, "neighbours": 1, "spins": "parallel", "J_meV": -1.2}, {"pair": "Ti–Ti", "distance_Å": 4.02, "neighbours": 1, "spins": "opposed", "J_meV": 2.4}, {"pair": "Ti–Ti", "distance_Å": 4.07, "neighbours": 4, "spins": "parallel", "J_meV": -3.1}, {"pair": "Ti–Ti", "distance_Å": 4.9, "neighbours": 4, "spins": "parallel", "J_meV": 5.9}, {"pair": "Ti–Ti", "distance_Å": 4.95, "neighbours": 4, "spins": "opposed", "J_meV": -3.9}, {"pair": "Ti–Ti", "distance_Å": 5.68, "neighbours": 4, "spins": "parallel", "J_meV": -2.8}, {"pair": "Ti–Ti", "distance_Å": 5.72, "neighbours": 4, "spins": "opposed", "J_meV": 3.0}, {"pair": "Ti–Ti", "distance_Å": 8.64, "neighbours": 4, "spins": "parallel", "J_meV": -2.8}]}, "ground_state": {"method": "r²SCAN", "program": "dft", "energy_above_hull_meV_per_atom": 71, "magnetic_order": "antiferromagnetic"}, "notes_on_the_results": {"notes": ["In this calculation it is a metal.", "All of one atom's couplings add up to: Ti +69.0 meV. In such a sum each counts as positive where it favours this order. The model fades them out between 12 and 24 Å, and each sum is of the faded ones, though the chief couplings are given whole. In the model, parallel spins lie 3.1 meV per spin above this order, with the structure held.", "In the model this order is stable against every small turn, so no spiral, canting or other order lies lower.", "Moments this small change their size as they turn, which the model leaves out, so the temperatures may be wrong by a factor of two or more. Couplings that oppose this order cancel 56% of those that favour it. The Monte Carlo's figure is sensitive to errors in that share.", "The magnons are from linear spin-wave theory without anisotropy, and long waves travel at 8.7 km/s in the fastest direction. The long waves' speed in the slowest direction couldn't be settled. But the long waves depend too much on distant couplings for that to be given as a value. The higher magnons would be broadened by the electrons' spin flips. The model holds these small moments at a fixed size, so its magnons may be far off.", "The response is on a k-mesh of 648 points, with a smearing of 0.1 eV.", "A metal's distant couplings converge slowly. In our test on 142 metals of up to 16 atoms, by the force theorem, a k-mesh 1.5 times as fine, with the couplings faded out by 36 Å, changed the mean-field temperature by a median 1%. It changed those stiffnesses and magnon speeds that we would give as values by a median 3%, and one in ten by over 14%, and it reversed the order's stability against small turns in 9 of the metals.", "The remaining notes are on the crystal's structure and ground state.", "The crystal lies 71 meV per atom above another structure of this formula, one from OQMD in space group P4/mmm too but with its atoms arranged differently."]}, "run_times": {"this_property": ["r²SCAN single point (8 atoms, 128 k-points, spin-polarised, light settings): 15 s on 4 vCPUs (Intel Xeon).", "r²SCAN single point with exchange couplings (8 atoms, 648 k-points, spin-polarised): 14 min on 8 vCPUs (Intel Xeon).", "UppASD, classical Heisenberg Monte Carlo temperature scan with the model's ground state and spin waves (4 spins and 3,504 couplings per cell, supercells of some thousands of spins): 5.8 min on 4 vCPUs (AMD EPYC).", "Together these used 2.3 vCPU-hours."]}}